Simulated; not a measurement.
{"formula": "La4Ni2Zn3", "space_group": "P2/m", "property": "surface energy and work function", "of": {"face": "(0 0 1)", "terminations": ["half a plane of Zn, with Zn at 0.38 Å beneath it as cut", "half a plane of Zn, with La at 1.43 Å beneath it as cut"]}, "method": {"name": "r²SCAN on a slab", "program": "dft", "known_error": "In our r²SCAN tests, work functions were 0.2 eV too low on average and up to 0.7 (37 faces of 16 crystals), and five elements' mean surface energies within 21% of measurement; compounds' are untested."}, "notes": ["The slab has no spin, so any moment that Ni would take up at the face is left out.", "The surface stress is rough: in our test on one face of a metal, it went from 0.8 to 1.9 N/m with the mesh and the thickness.", "The cut leaves half of one plane on each side, and a face that ends in a whole plane can have very different values.", "The cut breaks 28.9 La–Zn (3.20 to 3.53 Å), 3.6 La–La (3.25 Å), 1.8 Ni–Zn (2.82 Å) and 1.8 Zn–Zn (2.81 Å) bonds per nm², for the two new faces together.", "The slab's two sides differ, so its energy and stress are their means, and any pair of numbers is in the order of the terminations.", "The slab is bare and stoichiometric. A learned potential (PET-OMat) chose its cut and starting positions, from which r²SCAN relaxed it, with its middle held. A reconstruction may have been missed, and no other thickness was tried."], "structure": {"cell": {"a": 7.291, "b": 3.791, "c": 7.914, "beta": 105.66}, "sites": [["La", "2m", 0.0777, 0, 0.7128], ["La", "2m", 0.3855, 0, 0.2013], ["Ni", "2n", 0.3431, 0.5, 0.8864], ["Zn", "1b", 0, 0.5, 0], ["Zn", "2n", 0.3163, 0.5, 0.5247]], "relaxed_in": "r²SCAN", "starting_structure": "a guess, made by putting other elements into another crystal's structure, and relaxing or resizing it with learned potentials", "slab": {"atoms": 36, "thickness_A": 15.2, "surface_cell": {"a": 3.79, "b": 14.58, "gamma": 90.0}}}, "values": {"mean_surface_energy_J_per_m2": 0.96, "work_function_eV": [3.72, 3.07], "mean_tensile_surface_stress_averaged_over_directions_N_per_m": 0.1, "outer_atoms_move_out_from_slab_middle_A": [{"Zn": -0.41}, {"Zn": -0.12}]}, "ground_state": {"method": "r²SCAN", "program": "dft", "energy_above_hull_meV_per_atom": 2, "magnetic_order": "none"}, "notes_on_the_results": {"notes": ["Another cut of this face gives 0.93 J/m², as the mean of its two sides.", "Another cut of this face gives 1.0 J/m²."]}, "run_times": {"this_property": ["The learned potential PET-OMat, first guess at the structure, which DFT may not use (9 atoms): 8 s on 4 vCPUs (AMD EPYC).", "The learned potential PET-OMat, screening and relaxations of candidate slabs, 3 runs (at most 112 atoms): from 53 s (1 face) to 4.3 min (15 faces) on 16 vCPUs, summing to 6.1 min.", "r²SCAN relaxation in a fixed cell, 7 runs (cell with vacuum): from 35 s (18 atoms, 50 k-points, 5 steps) to 4.0 min (36 atoms, 30 k-points, 5 steps) on 16 vCPUs, summing to 13 min.", "r²SCAN single point, 13 runs: from 26 s (9 atoms, 1,080 k-points) to 96 s (54 atoms, 45 k-points, cell with vacuum) on 16 vCPUs, summing to 12 min.", "Together these used 8.5 vCPU-hours.", "These runs were for 7 cuts of its faces together."]}}